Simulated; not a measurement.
{"formula": "PbSnTe2", "space_group": "R3m", "property": "Mössbauer parameters", "of": {"nucleus": "119Sn"}, "method": {"name": "r²SCAN+rVV10", "program": "dft", "known_error": "In our tests its isomer shifts missed 27 measured ones by 0.12 mm/s on average, and its splittings were typically a quarter off, and too large for tin(II)."}, "notes": ["The parameters are for atoms at rest. Velocities are for the γ ray of 23.87 keV. The splitting has the sign of eQVzz, for the excited level's tabulated quadrupole moment Q of −132 mb (Stone, IAEA, INDC(NDS)-0833, 2021).", "The isomer shift is against CaSnO₃ or SnO₂, from the density at the nucleus by a straight line that is fitted to the measured shifts of 27 sites. How well it ranks similar crystals hasn't been tested.", "Spin–orbit coupling is left out, which can move the gradients at and beside Pb, Sn and Te. In our tests it moved some heavy elements' by next to nothing, and Bi's in Bi₂Se₃ by over half.", "The remaining notes are on the crystal's structure and ground state.", "Without spin–orbit coupling, the gap in r²SCAN+rVV10 of a compound of Pb, Bi or Po can be far wider than the real one, as it is in PbTe and Bi₂Te₃.", "With spin–orbit coupling a gap in r²SCAN+rVV10 is usually too narrow, so it needn't be nearer the real one than the gap without."], "caution": "The crystal's structure or ground state is in some doubt; see the notes after the results.", "values": {"sites": {"Sn": {"isomer_shift_mm_per_s": 3.46, "quadrupole_splitting_mm_per_s": 0.15, "Vzz_1e21_V_per_m2": -1.85, "asymmetry": 0, "Vzz_axis": "along c"}}}, "structure": {"cell": {"a": 4.42, "c": 24.235}, "sites": [["Pb", "3a", 0, 0, 0], ["Sn", "3a", 0, 0, 0.172], ["Te", "3a", 0, 0, 0.5937], ["Te", "3a", 0, 0, 0.7713]], "relaxed_in": "r²SCAN+rVV10", "starting_structure": "a calculated one from the Alexandria database"}, "ground_state": {"method": "r²SCAN+rVV10", "program": "dft", "energy_above_hull_meV_per_atom": 58, "magnetic_order": "none"}, "notes_on_the_results": {"notes": ["By Löwdin's projections, Sn's valence shell holds 1.87 s and 1.96 p electrons, of which the p orbital along the axis of Vzz holds 0.68 electrons, and the two across it 0.64 each on average. These counts move charge from anions to cations, so they compare only between sites with like neighbours, and to about 0.03 electron. In our tests an imbalance of under 0.2 electron followed the gradient poorly. In a few test crystals an s electron was worth about +3.6 mm/s of shift, and a p electron −0.4.", "The remaining notes are on the crystal's structure and ground state.", "Another structure of this formula, one from the Materials Project in space group R-3m, lies 53 meV per atom below the crystal."]}, "run_times": {"this_property": ["r²SCAN+rVV10 single point with electric field gradients (4 atoms, 338 k-points): 13 s on 4 vCPUs (AMD EPYC).", "r²SCAN+rVV10 single point (4 atoms, 338 k-points): 17 s on 4 vCPUs (AMD EPYC).", "Together these used 2.0 vCPU-minutes."]}}